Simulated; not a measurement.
{"formula": "ScRuIr2B", "space_group": "P4/mmm", "property": "electric field gradients and quadrupole couplings", "method": {"name": "r²SCAN", "program": "dft", "known_error": "These runs use's own PAW data, which differ from the ground state's."}, "notes": ["The gradients are for atoms at rest. Vzz is the tensor's principal value of largest size. A coupling is the size of eQVzz/h, for the isotope's tabulated quadrupole moment Q (Stone, IAEA, INDC(NDS)-0833, 2021).", "Spin–orbit coupling is left out, which can move the gradients at and beside Ir. In our tests it moved some heavy elements' by next to nothing, and Bi's in Bi₂Se₃ by over half."], "caution": "Some of these results are doubtful; see the notes after them.", "structure": {"cell": {"a": 4.087, "c": 4.135}, "sites": [["Sc", "1a", 0, 0, 0], ["Ru", "1c", 0.5, 0.5, 0], ["Ir", "2e", 0, 0.5, 0.5], ["B", "1d", 0.5, 0.5, 0.5]], "relaxed_in": "r²SCAN", "starting_structure": "a calculated one from the Alexandria database"}, "values": {"sites": {"Sc": {"Vzz_1e21_V_per_m2": 0.0}, "Ru": {"Vzz_1e21_V_per_m2": -5.07, "asymmetry": 0.0, "isotope": "101Ru", "quadrupole_coupling_size_MHz": 56.4, "highest_NQR_line_MHz": 16.9}, "Ir": {"Vzz_1e21_V_per_m2": -15.8, "asymmetry": 0.76, "Vzz_axis": "at right angles to c (towards a neighbouring B)", "isotope": "191Ir", "quadrupole_coupling_size_MHz": 311, "highest_NQR_line_MHz": 170}, "B": {"Vzz_1e21_V_per_m2": 0.09, "asymmetry": 0.0, "isotope": "11B", "quadrupole_coupling_size_MHz": 0.087, "highest_NQR_line_MHz": 0.043}}}, "ground_state": {"method": "r²SCAN", "program": "dft", "energy_above_hull_meV_per_atom": 87, "magnetic_order": "none"}, "notes_on_the_results": {"notes": ["By Löwdin's projections in the DFT code, Ir's d orbitals hold 7.91 electrons, and dxy + dx²−y² − (dxz + dyz)/2 − dz² is +0.38, with z along the axis of Vzz. These counts move charge from anions to cations, so they compare only between sites with like neighbours, and to about 0.03 electron. A positive imbalance makes Vzz more positive, but uneven p orbitals, which aren't counted, often outweigh it.", "At Sc, Vzz is under 0.005 in size, and is counted as zero.", "The gradient at Ir is less sure than the known error says.", "At Ru and B, a coarser mesh of k-points may change the gradient by up to a quarter, or by 0.04 × 10²¹ V/m² where it is small."]}, "run_times": {"this_property": ["r²SCAN single point with electric field gradients (5 atoms, 5,488 k-points): 68 s on 4 vCPUs (Intel Xeon).", "r²SCAN single point with electric field gradients on a coarser k-mesh as a check (5 atoms, 2,560 k-points): 12 s on 4 vCPUs (Intel Xeon).", "r²SCAN single point (5 atoms, 1,296 k-points): 19 s on 4 vCPUs (Intel Xeon).", "Together these used 6.6 vCPU-minutes."]}}